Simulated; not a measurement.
{"formula": "C18H14F4I2N4", "space_group": "C2/m", "property": "effective masses", "method": {"name": "r²SCAN+rVV10 without spin–orbit coupling or phonons, as the bare bands' conductivity masses, averaged over each edge's carriers at 300 K", "program": "The DFT code and BoltzTraP2 26.3.1"}, "notes": ["A carrier's mass is the harmonic mean over directions.", "The distance to the next band is the least at one k-point, among the states within 0.1 eV of the edge.", "A density-of-states mass gives the effective density of states at 300 K, and can lie under the conductivity mass where a band isn't parabolic.", "Spin–orbit coupling on its heavy atoms can change the masses markedly.", "Values are capped at 50 mₑ. A heavier mass is only rough, and the interpolation's noise can make it far too light.", "Coordinates of k are in the reciprocal axes of the conventional cell.", "The remaining notes are on the crystal's structure and ground state.", "In a crystal of molecules, the gap in r²SCAN+rVV10 was typically 35 to 45% narrower than by G₀W₀ in our tests."], "structure": {"cell": {"a": 14.158, "b": 15.299, "c": 4.212, "beta": 101.19}, "sites": [["C", "4g", 0, 0.0927, 0], ["C", "4i", 0.2978, 0, 0.3255], ["C", "4i", 0.4553, 0, 0.0709], ["C", "8j", 0.0665, 0.0453, 0.8672], ["C", "8j", 0.1602, 0.422, 0.7435], ["C", "8j", 0.2015, 0.3368, 0.6674], ["H", "4i", 0.2341, 0, 0.4318], ["H", "8j", 0.1682, 0.3177, 0.4205], ["H", "8j", 0.186, 0.2852, 0.8279], ["H", "8j", 0.2789, 0.3418, 0.6788], ["N", "8j", 0.0808, 0.4221, 0.8725], ["I", "4g", 0, 0.229, 0], ["F", "8j", 0.1321, 0.0867, 0.7319]], "relaxed_in": "r²SCAN+rVV10", "starting_structure": "a measured one from the Crystallography Open Database"}, "values": {"electron_mass_mₑ": 14, "electron_masses_by_direction_mₑ": {"along b": 12, "at 5° from [10−1]": 12, "at 20° from the normal to the ab plane": 19}, "electron_density_of_states_mass_mₑ": 6.9, "effective_density_of_conduction_states_at_300_K_per_cm3": 4.5e+20, "conduction_bottom_at": "zone-boundary point k = (0, 0, 0.5)", "distance_to_the_next_conduction_band_eV": 0.38, "hole_mass_mₑ": 4.7, "hole_masses_by_direction_mₑ": {"along c": 2.3, "along b": 5.0, "normal to the bc plane": "over 50"}, "hole_density_of_states_mass_mₑ": 5.0, "effective_density_of_valence_states_at_300_K_per_cm3": 2.8e+20, "valence_top_at": "zone-boundary point k = (0, 1, 0)", "distance_to_the_next_valence_band_eV": 0.06}, "ground_state": {"method": "r²SCAN+rVV10", "program": "dft", "energy_above_hull_meV_per_atom": 336, "magnetic_order": "none"}, "notes_on_the_results": {"notes": ["Holes, whose edge lies at the zone-boundary point k = (0, 1, 0): 2.28 mₑ along c, 5.00 along b and 340 normal to the bc plane, with a harmonic mean of 4.68. Their density-of-states mass, with all bands and valleys, is 4.96 mₑ. At the edge's own wavevector, the next band lies 0.17 eV lower. Among the states within 0.1 eV of the edge, that vertical distance falls to about 0.06 eV.", "The remaining notes are on the crystal's structure and ground state.", "Its volume ends 9% smaller and its cell's c ends 8% shorter than in the measured structure from which it began. The calculation leaves out thermal and zero-point expansion."], "on_the_method": {"known_error": "We have no test on crystals of molecules or on bands as narrow as its electrons' and holes', whose masses depend strongly on the functional, and whose real carriers often hop as small polarons."}}, "run_times": {"this_property": ["r²SCAN+rVV10 single point with band energies, 5 runs (42 atoms, 24 k-points): from 22 s (bands at 44 k-points) to 67 s (bands at 320 k-points) on 16 vCPUs (Intel Xeon), summing to 3.5 min.", "BoltzTraP2, band interpolation and Boltzmann transport (42 atoms, 4 bands, 319 irreducible k-points): 4 s on 4 vCPUs (AMD EPYC).", "Together these used 55 vCPU-minutes."]}}